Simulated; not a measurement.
{"formula": "K3YPu2O9", "space_group": "C2", "property": "relaxed structure and formation energy", "method": {"name": "r²SCAN+U (U = 1 eV on Pu)", "program": "dft", "known_error": "On 18 oxides and halides of Np and Pu in our tests, each left out of the fit of its elements' energies, it missed measured formation enthalpies by 0.04 eV per atom on average, but, partly against estimated enthalpies, it put some halides 0.05 to 0.27 too low."}, "notes": ["A learned potential took the relaxation's first steps, and DFT finished it. No distortion of lower symmetry was looked for, except any that an order of spins or orbitals brings, so the crystal may be unstable against one.", "The values with spin–orbit coupling rest on a further run, with no atom moved and the spins started along c. All the others leave it out.", "The hull is built from a list of measured and predicted phases of these elements, in the same method. Most of those were relaxed by a learned potential and then loosely by DFT, which in a few left the potential's cell as it was.", "The energies of the metals with a U, and of O₂, F₂ and Cl₂, each have a shift that is fitted to measured formation enthalpies.", "The density takes Pu's mass number as 244.", "A label such as K1 counts that element's sites, in the structure's order.", "The formation energy is relative to bcc K, hcp Y (ferromagnetic in r²SCAN, unlike the real metal; the moments lower that metal by about 40 meV per Y atom), Pu's fitted energy and O₂'s fitted energy.", "Our list of phases has no other structure of this formula, so none was compared.", "The moments on plutonium are the spins alone, without the orbital moment, which opposes the spin and is usually as large or larger. The real moments on plutonium, and their order, may be quite different, or they may vanish.", "Plutonium has no stable isotope, so this crystal is radioactive.", "The formation energy isn't corrected for spin–orbit coupling.", "In our tests on NpO₂ and PuO₂, the gap in r²SCAN+U was 0.9 to 1.4 eV too narrow (against the measured gaps in McCleskey et al., J. Appl. Phys. 113, 013515, 2013).", "With spin–orbit coupling a gap in r²SCAN+U is usually too narrow, so it needn't be nearer the real one than the gap without.", "r²SCAN+U can choose the wrong magnetic order, or give one to a crystal that really has none."], "caution": "Some of these results are doubtful; see the notes after them.", "structure": {"cell": {"a": 10.45, "b": 6.047, "c": 7.35, "beta": 90.12}, "sites": [["K", "2a", 0, 0, 0], ["K", "4c", 0.1665, 0.4934, 0.6613], ["Y", "2b", 0, 0.9995, 0.5], ["Pu", "4c", 0.166, 0.4942, 0.1671], ["O", "2a", 0, 0.5182, 0], ["O", "4c", 0.0853, 0.2366, 0.3156], ["O", "4c", 0.0902, 0.7099, 0.3287], ["O", "4c", 0.1736, 0.9809, 0.6797], ["O", "4c", 0.2436, 0.2835, 0.9951]], "relaxed_in": "r²SCAN+U (U = 1 eV on Pu)", "before_relaxation": {"source": "a calculated one from the Alexandria database", "space_group": "P-3m1", "cell": {"a": 6.06, "c": 7.433}, "sites": [["K", "1a", 0, 0, 0], ["K", "2d", "1/3", "2/3", 0.3383], ["Y", "1b", 0, 0, 0.5], ["Pu", "2d", "1/3", "2/3", 0.8353], ["O", "3e", 0.5, 0, 0], ["O", "6i", 0.1751, 0.8249, 0.6789]]}}, "values": {"formation_energy_eV_per_atom": -2.714, "energy_above_hull_meV_per_atom": 47, "band_gap_eV": 1.33, "gap_is_direct": false, "least_direct_gap_eV": 1.36, "density_g_per_cm3": 5.99, "volume_Å3_per_atom": 15.48, "magnetic_order": "antiferromagnetic", "kind_of_order_is_decided_in_this_method": true, "net_moment_μB_per_formula_unit": 0.0, "band_gap_with_spin_orbit_eV": 1.17, "dimensions_of_bonding": 3, "is_polar": true, "nearest_neighbours_Å": {"Pu–O": 1.94, "Y–O": 2.17, "K–O": 2.87}, "neighbours": {"K1 and K2": "12 O at 2.87 to 3.21 Å [KO₁₂ cuboctahedron]", "Y": "6 O (2 at 2.17, 2 at 2.24 and 2 at 2.35 Å) [YO₆ octahedron, angles 84 to 97°]", "Pu": "6 O at 1.94 to 2.32 Å [PuO₆ octahedron, uneven bonds]", "O1": "2 Pu at 2.13 Å (172° apart) and 4 K (1 at 2.91, 2 at 3.04 and 1 at 3.13 Å)", "O2, O3 and O4": "1 Pu at 1.94 to 2.08 Å, 1 Y at 2.17 to 2.35 Å and 4 K at 2.87 to 3.13 Å", "O5": "2 Pu at 1.97 and 2.32 Å (170° apart) and 4 K at 2.88 to 3.21 Å"}, "shortest_distances_of_other_pairs_Å": {"K–Pu": 3.63, "K–Y": 3.65}, "lowest_mixture_of_other_formulas": [{"formula": "K2PuO4", "space_group": "I4/mmm", "share_of_atoms": 0.544, "formation_energy_eV_per_atom": -2.456, "structure_is_from": "the Materials Project"}, {"formula": "K2Pu2O7", "space_group": "P-1", "share_of_atoms": 0.244, "formation_energy_eV_per_atom": -2.598, "structure_is_by_analogy": true}, {"formula": "Y6PuO12", "space_group": "R-3", "share_of_atoms": 0.211, "formation_energy_eV_per_atom": -3.74, "structure_is_by_analogy": true}], "energy_above_that_mixture_meV_per_atom": 47}, "notes_on_the_results": {"notes": ["The crystal's relaxation began in space group P-3m1 with 15 atoms in the primitive cell, and didn't keep that symmetry.", "Through its 6 O, Y shares corners with 6 Pu. Through its 6 O, Pu shares corners with 3 Y and 3 Pu (Pu–O–Pu 170 to 172°). That count leaves out K.", "Occupations of the f shells' natural orbitals, out of 1 for each spin, with U = 1 eV on Pu: Pu, majority 0.99, 0.98, 0.54, 0.42, 0.28, 0.23, 0.20 and minority 0.33, 0.25, 0.20, 0.16, 0.15, 0.09, 0.00. These 5f orbitals are found without spin–orbit coupling, which would mix them, so the real states are combinations of them.", "The electrons with a U may settle in several states, and this is the lowest that a search found in this cell. The orbitals with a U have less symmetry than the starting structure, and the atoms were free to follow. An order of f orbitals can distort a crystal far more here than it really does.", "The band gap is indirect, from the zone-boundary point k = (0.5, 0.5, 0) to the zone-boundary point k = (0.5, 0.5, −0.5). The least direct gap lies at the zone-boundary point k = (0.5, 0.5, 0). Here k is in the reciprocal axes of the conventional cell."]}, "run_times": {"relaxation_and_ground_state": ["The learned potential PET-OMat, first guess at the structure, which DFT may not use (15 atoms): 7 s on 4 vCPUs (Intel Xeon).", "r²SCAN+U single point, 17 runs: from 13 s (15 atoms, 36 k-points, light settings) to 88 s (30 atoms, 16 k-points, spin-polarised, light settings) on 4 vCPUs (Intel Xeon), summing to 16 min.", "r²SCAN+U single point, 6 runs (spin-polarised): from 17 s (15 atoms, 36 k-points) to 1.9 min (15 atoms, 144 k-points) on 16 vCPUs, summing to 5.0 min.", "r²SCAN+U search for the lowest filling of the orbitals, 3 runs (15 atoms, spin-polarised, light settings): from 37 s (16 k-points) to 2.5 min (18 k-points) on 4 vCPUs (Intel Xeon), summing to 4.0 min.", "r²SCAN+U relaxation, 2 runs (15 atoms, spin-polarised): 66 s (36 k-points, 7 steps) and 9.7 min (100 k-points, 17 steps) on 16 vCPUs (Intel Xeon).", "r²SCAN+U single point with band energies, 3 runs (15 atoms, spin-polarised): from 23 s (36 k-points, bands at 16 k-points) to 1.8 min (144 k-points, bands at 66 k-points) on 16 vCPUs (Intel Xeon), summing to 4.0 min.", "r²SCAN+U+SOC single point with band energies, 2 runs (15 atoms, 36 k-points): 2.5 min (bands at 16 k-points) and 10 min (with a search for the band edges over many further k-points) on 16 vCPUs (Intel Xeon).", "Together these used 10 vCPU-hours."]}}